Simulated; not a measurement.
{"formula": "Ti2Ni3Zn", "space_group": "P-3m1", "property": "orbital make-up of the electronic states", "method": {"name": "r²SCAN, with Löwdin's projections of the states", "program": "our DFT code", "known_error": "In our tests on 61 crystals, our DFT code and VASP agreed within 0.05 eV on a centre and 1 point on a share nine times in ten, but another choice of orbitals often changes a share by 10 to 60% of itself, and typically moves a centre by 0.1 eV, or by 0.3 for an early metal's d and 0.7 for a metal's p."}, "notes": ["Our DFT code projects the states on free atoms' orbitals, made orthogonal by Löwdin's method, and our own script averages over energy, so counts and shares are approximate.", "A shell's centre is the mean energy of the middle 80% of its filled states, over all its element's atoms, and its marks are the means around their 10% and 90% points. Its count includes its share of the bonds, so a formally empty shell has one too.", "In our tests against measurement (in arXiv:1505.05245 and arXiv:2007.11150), r²SCAN put the d states of Zn and Cd 1.6 to 3.2 eV too high.", "Energies are from the Fermi level, and states are counted down to −12 eV, or −17 for Ti 3d and Zn 3d. A shell may have gaps between its marks, so its centre is a mean and needn't be a level. Weight in a distant band can pull a mark far out, and the centre too.", "Densities of states are of both spins, and are converged to about 5%, except beside narrow peaks and in dips. Those at the Fermi level are averaged over about 0.1 eV, so beside a steep edge they take in its tail.", "The rest of the states lies in shells that aren't named, such as most elements' outer s, or in no orbital, as between the atoms. Most metals' empty p shells aren't projected on, so their neighbours' counts and shares take in part of that weight."], "caution": "The crystal's structure or ground state is in some doubt; see the notes after the results.", "values": {"filled_shells": {"Ti 3d": {"electrons_per_atom": 3.0, "centre_eV": -2.47, "lower_mark_eV": -4.5, "upper_mark_eV": -0.4}, "Ni 3d": {"electrons_per_atom": 8.8, "centre_eV": -2.42, "lower_mark_eV": -3.6, "upper_mark_eV": -1.2}, "Zn 3d": {"electrons_per_atom": 9.9, "centre_eV": -7.33, "lower_mark_eV": -7.5, "upper_mark_eV": -7.0}}, "states_at_the_fermi_level_per_eV_per_atom": 0.76, "mean_states_per_eV_per_atom_in_ranges_from_the_fermi_level": {"−1.5 to 0 eV": 0.64, "−0.3 to 0 eV": 0.75, "0 to 0.3 eV": 0.93, "0 to 1.5 eV": 0.9}, "shares_at_the_fermi_level_percent": {"Ti 3d": 45, "Ni 3d": 37, "the rest": 18}, "states_at_the_fermi_level_per_eV_per_atom_of_its_element": {"Ti 3d": 1.02, "Ni 3d": 0.57, "Zn 3d": 0.011}}, "structure": {"cell": {"a": 4.149, "c": 10.213}, "sites": [["Ti", "1a", 0, 0, 0], ["Ti", "1b", 0, 0, 0.5], ["Ti", "2d", "1/3", "2/3", 0.1803], ["Ni", "2c", 0, 0, 0.2471], ["Ni", "2d", "1/3", "2/3", 0.4224], ["Ni", "2d", "1/3", "2/3", 0.928], ["Zn", "2d", "1/3", "2/3", 0.6669]], "relaxed_in": "r²SCAN", "starting_structure": "a calculated one from the Alexandria database"}, "ground_state": {"method": "r²SCAN", "program": "our DFT code", "energy_above_hull_meV_per_atom": 28, "magnetic_order": "antiferromagnetic", "kind_of_order_is_decided_in_this_method": false}, "notes_on_the_results": {"notes": ["Within 1.5 eV of the Fermi level the density of states, per eV and atom and averaged over about 0.1 eV, is highest (1.21) at the upper end of that range. Within 1.5 eV of the Fermi level it is lowest (0.29) at −1.00 eV.", "The remaining notes are on the crystal's structure and ground state.", "The magnetic order is undecided, since the lowest states are too close to rank with confidence. Only some starts reach its moments, and DFT often gives such a metal moments that the real one lacks, so this one's may not be real."]}, "run_times": {"this_property": ["Our DFT code, r²SCAN single point with density of states (24 atoms, 486 k-points, 2,560-point k-mesh for the density of states, spin-polarised): 9.0 min on 16 vCPUs (AMD EPYC)."]}}